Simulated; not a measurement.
{"formula": "Cs(NH3)NH2", "space_group": "Pnma", "property": "point defect", "of": {"defect": "K on Cs's site"}, "method": {"name": "r²SCAN supercell at one k-point, searched from several starting structures in PBEsol, relaxed in VASP, given its energies by single points in our DFT code, corrected for its size, and set against HSE06's band edges", "program": "VASP 6.6.1 for the supercells' structures, with our DFT code for their energies, our DFT code for the band edges and the permittivity, and pydefect 0.10.1 for the correction", "known_error": "This sort of defect wasn't checked systematically, but donors' levels deeper than 0.1 eV were 0.4 eV from measured ones on average, and anion vacancies' 0.6 eV, and localised holes were up to 0.8 eV too deep; formation energies were 0.5 eV off for Schottky and Frenkel pairs, nearly all in halides, and a like calculation of neutral oxygen vacancies was 0.8 eV off. All those tests but the oxygen vacancies' had VASP's energies for the supercells, and not our DFT code's. The cells weren't relaxed again in our DFT code, which would usually change the energies only slightly. A capture's relaxation and emission peak are more sensitive to that."}, "notes": ["Charges from +2 to −2 were calculated, in a supercell of 128 atoms whose images lie 12.2 Å apart. There, at one mean-value k-point, away from Γ, VASP relaxed 14 defect structures with PBEsol, and then, with r²SCAN, the best at each charge that the defect held. A relaxation stops, often at its first step in the second functional, once it is predicted to gain under 4 meV more in the first or 8 meV in the second, and that gain is counted. One that runs out of steps may have up to 50 meV left. The size correction (after Kumagai and Oba) uses a static permittivity of 5.5 to 9.7 by axis.", "An electron that might trap itself beside it wasn't sought. Only the nearest neighbours are listed, so longer bonds may be left out. HSE06 often makes so wide a gap too narrow, by a few tenths of an eV or, in the widest, by over 2 eV, so levels may lie further from one edge or both than is given, and one just inside the true gap may be missed. The edges' error also passes into the formation energies of charged states, and of those with a shallow or localised carrier.", "The remaining notes are on the crystal's structure and ground state.", "The gap in r²SCAN is typically 20 to 30% too narrow, by our tests."], "caution": "Some of these results are doubtful; see the notes after them.", "structure": {"cell": {"a": 7.167, "b": 5.336, "c": 9.915}, "sites": [["Cs", "4c", 0.2205, 0.25, 0.071], ["N", "4c", 0.1426, 0.25, 0.376], ["N", "4c", 0.4945, 0.25, 0.7398], ["H", "4c", 0.1252, 0.25, 0.4784], ["H", "4c", 0.1362, 0.25, 0.756], ["H", "4c", 0.2849, 0.25, 0.3667], ["H", "8d", 0.0488, 0.5933, 0.2928]], "relaxed_in": "r²SCAN", "starting_structure": "a calculated one from the Materials Project"}, "values": {"host_band_gap_eV": 3.93, "stable_charges": [1, 0], "transition_levels": [{"charges": "+1/0", "above_valence_band_eV": 0.89, "below_conduction_band_eV": 3.04, "kind": "hole localised at the defect"}], "formation_energy_with_fermi_level_at_valence_band_top_eV": {"+1": -0.68, "0": 0.21}, "formation_energy_with_fermi_level_in_mid_gap_eV": 0.21, "growth_for_these_energies": {"chemical_potentials_from_elements_at_0_K_eV": {"K": -0.43, "Cs": -0.42}, "in_equilibrium_with": ["solid Cs₃(NH₃)₂(NH₂)₃ (structure by analogy)", "solid Cs₃(NH₃)₄H₃ (structure by analogy)", "solid KNH₂ from the Materials Project"]}, "unpaired_electrons": {"+1": 1, "0": 0}, "capture_of_a_carrier": {"charge_before": 1, "captures": "electron", "zero_phonon_line_eV": 3.04, "relaxation_energy_eV": 1.22, "mean_phonon_energy_meV": 77, "huang_rhys_factor": null, "classical_barrier_to_nonradiative_capture_eV": 0.68, "emission_peak_if_radiative_eV": 1.82, "emission_width_at_300_K_eV": 0.76}}, "ground_state": {"method": "r²SCAN", "program": "our DFT code", "energy_above_hull_meV_per_atom": 0, "magnetic_order": "none"}, "notes_on_the_results": {"notes": ["Aligned by the mean electrostatic potential, HSE06's valence-band top lies 0.62 eV below r²SCAN's, and its conduction-band bottom 0.17 eV above r²SCAN's, whose gap is 3.14 eV with the supercell's settings. Unless it is said below, a deep level stays put while those edges move, so its depth changes by that edge's shift.", "The formation energies and levels are from single points in our DFT code with r²SCAN, at the same k-point, on the structures that VASP relaxed: the perfect cell's and the defect's at a charge of 0, and also as the trapped hole distorts it. The elements' energies are our DFT code's too, as the chemical potentials are. The structures, the spins, the orbitals that decide which states count and the relaxation that follows a capture are VASP's. So are r²SCAN's own gap and band edges above, and the energy by which the perfect crystal traps a carrier, which therefore compares only roughly with the energies here.", "At the level (+1/0) the hole is localised on a single N (one with 3 Cs and 2 H neighbours). Its energy is taken from the orbital that it empties, in the distorted cell with that orbital filled, since r²SCAN would spread it out, and moves with the valence-band top from r²SCAN to HSE06.", "At a charge of 0, it has 16 H at 2.75 to 3.40 Å and 7 N at 2.79 to 3.65 Å, where Cs had 16 H at 2.94 to 3.40 Å and 7 N at 3.07 to 3.51 Å. At a charge of +1 the defect has the localised hole. 87% of its orbital is on one N. The N's 2 bonds to H, of 1.03 Å, hardly change, and its 3 bonds to Cs, of 3.16 to 3.50 Å, lengthen by between 0.30 and 0.86 Å. The N moves 0.41 Å relative to those neighbours.", "By these energies the crystal can't form from H₂ and N₂ at 1000 K and 1 bar (−0.71 eV for H and −1.03 eV for N), so the growth that needs the least of those gases is taken, whether or not it is the best.", "At a charge of +1 the defect can capture an electron from the conduction-band bottom, which frees 3.04 eV. The atoms then move, by 7.0 amu^½ Å in mass-weighted distance, and give 1.22 eV to phonons, so the emission peaks at 1.82 eV. Of that relaxation, 0.39 eV is the correction for the cell's size, mostly for the ions' polarisation beyond it. The motion and its forces are only those within the cell. By the forces that set off that motion, the phonons' mean energy is 77 meV, and so the Huang–Rhys factor is 16. That makes the band 0.72 eV wide at half its height in the cold, and 0.76 eV at 300 K. The two states' parabolas cross 0.68 eV up, which is the classical barrier to capture without light. Any error in HSE06's gap passes into these energies. Stiff modes rule the phonons' mean energy, and far softer ones the atoms' motion, so that Huang–Rhys factor can't be trusted. In our tests in GaN, this method's emission peaks were 0.15 to 0.9 eV too low.", "By this method a hole also traps itself in the perfect crystal, by 0.73 eV, so no more than the rest of its depth binds it to the defect.", "With the Fermi level less than 0.68 eV above the valence-band top its energy is below zero, so it would form until it had pushed the Fermi level back.", "The remaining notes are on the crystal's structure and ground state.", "Learned potentials relaxed some other structures of this formula and put them higher, and DFT didn't calculate them, so one may still be lower."]}, "run_times": {"this_property": ["Our DFT code, r²SCAN single point (32 atoms, 36 k-points): 10 s on 4 vCPUs (Intel Xeon).", "Our DFT code, HSE06 single point with band energies (32 atoms, 18 k-points, bands at 2 k-points): 38 s on 16 vCPUs (AMD EPYC).", "Our DFT code, r²SCAN single point with band energies (32 atoms, 64 k-points, bands at 4 k-points): 4 s on 16 vCPUs (AMD EPYC).", "Our DFT code, r²SCAN DFPT Γ-point phonons, permittivity and Born charges with their ground state (32 atoms, 36 k-points, further k-points of its own for the field's response): 45 s on 16 vCPUs (AMD EPYC).", "pydefect, finite-size charge corrections, 20 runs: 2 to 9 s each on 4 vCPUs, summing to 67 s.", "Our DFT code, r²SCAN single point, 3 runs (128 atoms, 1 k-point): 24 to 32 s each on 4 vCPUs (Intel Xeon), summing to 82 s.", "Our DFT code, r²SCAN single point with band energies (32 atoms, 64 k-points, bands at 14 k-points): 19 s on 4 vCPUs (Intel Xeon).", "Its runs, timed or not, include those on the perfect crystal, and any on an element, but not those behind its hull of competing phases."]}}